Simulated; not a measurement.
{"formula": "ZnNiPtO4", "space_group": "Imma", "property": "refractive index and optical absorption", "method": {"name": "r²SCAN+U by independent particles, moved to HSE06's gap, without excitons, local fields, phonons or spin–orbit coupling", "program": "dft", "known_error": "We have no test on magnets, and in our tests on 54 other crystals with direct gaps over 1.2 eV, it missed the refractive index measured below the gap by 3% on average."}, "notes": ["Spin–orbit coupling, which is left out, widens the band gap by an estimated 0.09 eV, and may move the onsets by as much.", "The onsets share the error of HSE06's gap. In our tests on 44 magnetic insulators of 3d metals, HSE06 missed the measured gap, mostly an edge of absorption, by 0.7 eV on average, and was usually too wide.", "The remaining notes are on the crystal's structure and ground state.", "In our tests on oxides of divalent Mn or Ni, the gap in r²SCAN with a U was mostly too narrow, by up to 1.8 eV.", "r²SCAN+U can choose the wrong magnetic order, or give one to a crystal that really has none."], "caution": "Some of these results are doubtful; see the notes after them.", "structure": {"cell": {"a": 5.863, "b": 6.121, "c": 8.557}, "sites": [["Zn", "4e", 0, 0.25, 0.6457], ["Ni", "4c", 0.25, 0.25, 0.25], ["Pt", "4a", 0, 0, 0], ["O", "8h", 0, 0.0196, 0.2359], ["O", "8i", 0.2276, 0.25, 0.0036]], "relaxed_in": "r²SCAN+U (U = 2.4 eV on Ni)", "starting_structure": "a calculated one from the Alexandria database"}, "values": {"refractive_index_at_long_wavelengths": 2.28, "electronic_permittivity": 5.18, "refractive_index_at_589_nm": 2.37, "refractive_index_at_589_nm_by_polarisation": {"along a": 2.29, "along b": 2.43, "along c": 2.39}, "birefringence_at_long_wavelengths": 0.135, "birefringence_at_589_nm": 0.144, "abbe_number": null, "onset_of_direct_absorption_at_1_per_μm_eV": 3.16, "onset_above_band_gap_eV": 0.95, "onset_of_direct_absorption_at_10_per_μm_eV": 3.9, "direct_absorption_at_589_nm_per_μm": 0, "efficiency_of_an_ideal_solar_cell_0.5_μm_thick_by_direct_absorption_percent": 2.7}, "ground_state": {"method": "r²SCAN+U", "program": "dft", "energy_above_hull_meV_per_atom": 0, "magnetic_order": "antiferromagnetic"}, "notes_on_the_results": {"notes": ["Every transition is moved up by 1.18 eV, which makes the least direct gap 2.22 eV, as in HSE06. That is also its band gap, to within 0.02 eV.", "The transition across r²SCAN+U's least direct gap is forbidden or nearly so: its Kane energy 2|p|²/m is under 0.01 eV. No transition at that point up to 3.0 eV higher has a mean Kane energy of 1 eV.", "Direct absorption that is under 1 per μm, but can still matter in a thick piece, begins at the least direct gap of 2.22 eV.", "Some polarisation reaches 1 per μm at 3.04 eV, and at 3.24 eV all of them do, a spread of 0.20 eV. By axis, it is first reached at 3.04 eV along a, 3.19 eV along b and 3.24 eV along c.", "Up to 9 eV, the mean ε₂, smoothed, has peaks of 6.5 at 6.3 eV and 6.7 at 7.3 eV.", "The mean index rises by 0.0796 from 656 to 486 nm, for an Abbe number of 17.2, which doesn't count, since the crystal absorbs at or near those wavelengths.", "Sunlight (AM1.5G) offers 10.5 mA/cm² above the band gap of 2.21 eV, of which a film 500 nm thick on a mirror, with no reflection at its front, absorbs 1.6. With only the radiative loss of a perfect absorber with that gap, a film's efficiency would be 2.7%. That is as uncertain as the absorption near the edge.", "The shift exceeds the gap that it corrects, so the strength of the absorption near the edge is uncertain. Where that absorption is strong, the index is uncertain too, even at long wavelengths. In a magnet one shift for all transitions is crude, and those within an ion's own shell, which colour many such crystals, are missing. If p, d or f levels of Pt form a band edge, spin–orbit coupling mixes them, which can brighten a weak or forbidden transition, though not one that parity forbids, and can shrink the spread between polarisations."]}, "run_times": {"this_property": ["HSE06 single point with band energies (28 atoms, 24 k-points, bands at 5 k-points, spin-polarised): 97 s on 16 vCPUs (AMD EPYC).", "r²SCAN+U single point with independent-particle optics, 2 runs (28 atoms, 144 k-points, spin-polarised): 93 s (1 k-point for the optics, 75 empty bands) and 21 min (112 empty bands) on 16 vCPUs (AMD EPYC).", "Together these used 6.4 vCPU-hours."]}}